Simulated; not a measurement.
{"formula": "Hf4Al11Si", "space_group": "Pmmm", "property": "electric field gradients and quadrupole couplings", "method": {"name": "r²SCAN", "program": "dft", "known_error": "In our tests on 74 crystals, 83 quadrupole couplings of various elements lay typically 10% from the measured ones, and within 25% four times in five, though small ones can be far off."}, "notes": ["The gradients are for atoms at rest. Vzz is the tensor's principal value of largest size. A coupling is the size of eQVzz/h, for the isotope's tabulated quadrupole moment Q (Stone, IAEA, INDC(NDS)-0833, 2021). A site's number counts its element's sites in the structure's order.", "Spin–orbit coupling is left out, which can move the gradients at and beside Hf. In our tests it moved some heavy elements' by next to nothing, and Bi's in Bi₂Se₃ by over half."], "caution": "Some of these results are doubtful; see the notes after them.", "values": {"sites": {"Hf1": {"Vzz_1e21_V_per_m2": -4.46, "asymmetry": 0.41, "isotope": "177Hf", "quadrupole_coupling_size_MHz": 363, "highest_NQR_line_MHz": 76.5}, "Hf2": {"Vzz_1e21_V_per_m2": -5.08, "asymmetry": 0.48, "isotope": "177Hf", "quadrupole_coupling_size_MHz": 414, "highest_NQR_line_MHz": 86.6}, "Al1": {"Vzz_1e21_V_per_m2": 2.32, "asymmetry": 0.03, "Vzz_axis": "along b", "isotope": "27Al", "quadrupole_coupling_size_MHz": 8.23, "highest_NQR_line_MHz": 2.47}, "Al2": {"Vzz_1e21_V_per_m2": 3.08, "asymmetry": 0.7, "Vzz_axis": "along a", "isotope": "27Al", "quadrupole_coupling_size_MHz": 10.9, "highest_NQR_line_MHz": 3.03}, "Al3": {"Vzz_1e21_V_per_m2": 2.26, "asymmetry": 0.04, "Vzz_axis": "along a", "isotope": "27Al", "quadrupole_coupling_size_MHz": 7.99, "highest_NQR_line_MHz": 2.4}, "Al4": {"Vzz_1e21_V_per_m2": 3.46, "asymmetry": 0.23, "Vzz_axis": "along c", "isotope": "27Al", "quadrupole_coupling_size_MHz": 12.3, "highest_NQR_line_MHz": 3.65}, "Al5": {"Vzz_1e21_V_per_m2": -0.8, "asymmetry": 0.61, "Vzz_axis": "along c", "isotope": "27Al", "quadrupole_coupling_size_MHz": 2.85, "highest_NQR_line_MHz": 0.805}, "Al6": {"Vzz_1e21_V_per_m2": -0.77, "asymmetry": 0.76, "Vzz_axis": "along c", "isotope": "27Al", "quadrupole_coupling_size_MHz": 2.74, "highest_NQR_line_MHz": 0.755}, "Al7": {"Vzz_1e21_V_per_m2": 3.22, "asymmetry": 0.02, "Vzz_axis": "along c", "isotope": "27Al", "quadrupole_coupling_size_MHz": 11.4, "highest_NQR_line_MHz": 3.43}, "Si": {"Vzz_1e21_V_per_m2": 3.8, "asymmetry": 0.01}}}, "structure": {"cell": {"a": 3.944, "b": 3.983, "c": 16.962}, "sites": [["Hf", "2q", 0, 0, 0.1215], ["Hf", "2t", 0.5, 0.5, 0.385], ["Al", "1b", 0.5, 0, 0], ["Al", "1d", 0.5, 0, 0.5], ["Al", "1e", 0, 0.5, 0], ["Al", "2q", 0, 0, 0.3727], ["Al", "2r", 0, 0.5, 0.2511], ["Al", "2s", 0.5, 0, 0.2511], ["Al", "2t", 0.5, 0.5, 0.1243], ["Si", "1g", 0, 0.5, 0.5]], "relaxed_in": "r²SCAN", "starting_structure": "a calculated one, made by putting other elements into a structure from the Materials Project or the Crystallography Open Database and relaxing it with the learned potential PET-OMat"}, "ground_state": {"method": "r²SCAN", "program": "dft", "energy_above_hull_meV_per_atom": 24, "magnetic_order": "none"}, "notes_on_the_results": {"notes": ["By Löwdin's projections, Al2's p orbital along the axis of Vzz holds 0.61 electrons, and the two across it 0.76 each on average; Al4's p orbital along the axis of Vzz holds 0.56 electrons, and the two across it 0.75 each on average; Al7's p orbital along the axis of Vzz holds 0.58 electrons, and the two across it 0.76 each on average. These counts move charge from anions to cations, so they compare only between sites with like neighbours, and to about 0.03 electron. In our tests an imbalance of under 0.2 electron followed the gradient poorly.", "At Hf1, Hf2 and Si, a coarser mesh of k-points may change the gradient by up to a quarter, or by 0.04 × 10²¹ V/m² where it is small."]}, "run_times": {"this_property": ["r²SCAN single point with electric field gradients, 2 runs (16 atoms): 10 s (324 k-points) and 17 s (702 k-points) on 16 vCPUs (AMD EPYC).", "r²SCAN single point (16 atoms, 324 k-points): 14 s on 16 vCPUs (AMD EPYC).", "Together these used 11 vCPU-minutes."]}}